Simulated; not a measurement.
{"material": "amorphous Hf₈₅La₁₅ oxide", "nominal_atomic_percent": {"Hf": 29.06, "La": 5.13, "O": 65.81}, "how_its_cells_were_made": "The learned potential PET-MAD-S 1.6 cooled 6 melts of about 100 atoms (starting temperature 4300 to 4500 K) at 94 to 98 K/ps, with its pressure corrected to DFT's, to 45% of their starting temperature, and then to 300 K in a few ps. VASP, in r²SCAN+rVV10 without spin, then relaxed each glass's atoms and volume at 0 K. Springs kept the hot anions from pairing. So fast a quench leaves more disorder than a real glass has, and the composition may really crystallise or unmix.", "cell": "Number 5 of 6. One cell's values scatter about the glass's.", "atoms_in_the_cell": {"Hf": 29, "La": 6, "O": 67}, "structure": {"method": "A learned potential's quench, last relaxed in r²SCAN+rVV10 by our DFT code.", "cubic_cell_side_angstrom": 11.004, "positions_angstrom": {"Hf": [[8.37, 5.93, 3.41], [3.08, 3.7, 9.99], [10.12, 8.33, 2.14], [6.35, 9.86, 6.22], [6.12, 4.43, 9.0], [7.4, 10.88, 3.32], [8.33, 6.76, 10.6], [1.23, 10.88, 3.38], [7.9, 1.65, 8.5], [5.89, 9.86, 10.43], [3.68, 1.69, 4.67], [6.41, 2.9, 3.5], [4.42, 1.54, 8.07], [5.47, 5.19, 1.35], [4.22, 4.32, 6.17], [5.36, 7.44, 4.04], [2.52, 0.26, 10.79], [4.37, 10.06, 2.59], [10.19, 10.92, 6.0], [1.55, 5.86, 7.61], [2.42, 5.74, 4.08], [2.73, 3.39, 2.18], [0.3, 5.46, 0.97], [10.9, 7.74, 5.64], [5.29, 7.28, 7.8], [0.38, 8.36, 9.57], [8.53, 9.05, 8.39], [5.54, 1.7, 0.58], [8.81, 3.49, 0.5]], "La": [[3.04, 7.43, 0.69], [8.33, 5.68, 6.88], [0.41, 1.98, 8.51], [9.63, 0.17, 0.37], [2.66, 9.39, 6.42], [10.29, 3.04, 3.72]], "O": [[8.48, 7.06, 1.66], [3.43, 5.45, 2.21], [1.79, 7.3, 5.17], [7.17, 6.89, 4.68], [7.07, 0.7, 10.23], [1.09, 4.55, 2.98], [0.59, 9.57, 4.87], [8.84, 4.57, 4.83], [1.02, 7.99, 7.65], [9.28, 2.21, 9.94], [5.23, 2.96, 10.13], [5.25, 1.07, 3.42], [2.19, 4.85, 5.99], [4.53, 0.35, 9.97], [10.09, 10.02, 9.21], [5.93, 9.53, 4.0], [7.2, 2.51, 1.3], [6.19, 2.32, 7.82], [1.97, 1.83, 3.33], [9.97, 2.22, 1.53], [4.85, 8.35, 6.03], [1.69, 4.11, 0.49], [1.96, 9.37, 10.21], [4.49, 9.18, 0.7], [6.09, 10.82, 1.48], [0.9, 0.18, 7.0], [4.15, 3.86, 8.19], [10.65, 0.82, 4.28], [7.13, 8.17, 7.11], [3.64, 8.28, 3.14], [5.48, 2.99, 5.24], [0.86, 7.09, 2.01], [4.28, 5.32, 10.63], [4.9, 3.27, 2.0], [1.2, 6.62, 10.28], [3.08, 10.71, 4.39], [6.69, 6.44, 9.15], [9.67, 9.03, 6.63], [3.27, 2.24, 6.5], [9.35, 7.24, 8.82], [9.43, 1.43, 7.15], [7.6, 8.77, 10.26], [4.71, 0.02, 6.73], [9.88, 7.31, 3.97], [8.7, 9.88, 2.32], [5.86, 5.31, 7.06], [10.71, 5.97, 6.61], [4.34, 5.93, 4.83], [5.66, 6.98, 2.06], [7.98, 10.55, 5.21], [8.0, 1.77, 3.7], [6.78, 4.76, 2.91], [3.3, 2.12, 0.62], [10.1, 8.1, 0.16], [9.6, 4.7, 2.11], [5.0, 8.83, 8.95], [3.42, 6.58, 7.75], [3.35, 3.66, 4.16], [9.75, 5.2, 10.67], [2.68, 1.78, 9.16], [0.7, 0.9, 10.57], [1.5, 4.22, 8.75], [0.23, 10.0, 1.92], [7.96, 3.91, 8.47], [2.7, 10.81, 1.77], [7.13, 4.94, 0.08], [7.36, 10.68, 7.85]]}}, "density": {"method": "The volume that VASP's r²SCAN+rVV10 gave after the learned potential's quench.", "known_error": "It was 4% from the measured density (root mean square) in 45 oxide glasses and dense films.", "g_per_cm3": 8.82}, "thermal_conductivity": {"method": "Calculated by the harmonic theory of Allen and Feldman, in r²SCAN+rVV10 without spin, by our plane-wave PAW DFT code. That relaxed the cell's atoms again at its volume, to 0.003 eV/Å, and found its force constants by perturbation theory, at 500 eV and Γ. They were interpolated to 4×4×4 wavevectors, with the long-ranged forces of the Born charges. A mode's diffusivity sums its couplings to the others by the heat flux, and we gave that sum's delta function a Gaussian's standard deviation of 1.1 meV, which is four spacings of the lower half of the modes. The modes have Bose–Einstein statistics, and the structure is frozen at every temperature. Anharmonicity, the long free paths of sound waves, any electrons' heat and a film's interfaces are left out.", "known_error": "It usually reads low, and it failed its check on films. For about 55 bulk oxide glasses at room temperature, it gave a median 0.8 of the measured value, and 0.65 to 1.1 for eight in ten. About a quarter of those were measured as diffusivities, which we multiplied by our own heat capacities. For 19 oxide and nitride films the median was 0.8 too, but that range was 0.5 to 1.6, and it predicted the changes between one laboratory's films no better than assuming none. In–Zn and In–Ga–Zn oxides read 0.45 to 0.75, and no oxide of Hf or Zr could be checked. Other temperatures are nearly unchecked, and the cold values can be much lower still, as Si₃N₄'s was at 100 K.", "cautions": ["Some of these results are doubtful; see the notes after them."], "at_300_k_w_per_m_k": 0.85, "along_x_y_and_z_at_300_k_w_per_m_k": [0.84, 0.87, 0.84], "by_temperature_w_per_m_k": {"100 K": 0.445, "150 K": 0.597, "200 K": 0.711, "250 K": 0.792, "300 K": 0.85, "400 K": 0.922, "500 K": 0.961, "600 K": 0.985}, "notes_on_the_results": {"cautions": ["In this cell, some interpolated modes away from Γ are imaginary, and are left out."]}}, "dielectric_response": {"method": "Perturbation theory in r²SCAN+rVV10 by our DFT code, on a shifted 2×2×2 mesh, with the ions' part from the harmonic modes at Γ. One soft mode can dominate that part in a cell.", "known_error": "These weren't themselves checked against measurements. In 356 oxide cells both constants were a median 2% above those of a method in VASP, whose static constant erred by about 25% against measured oxides. That one was 1.6 to 1.8 times too high for five of nine films with much La or Zr, and only 0.4 to 0.6 of the four highest measured constants, those of Nb₂O₅, SrTa₂O₆, LaLuO₃ and a bismuth borate.", "electronic_dielectric_constant": 4.33, "static_dielectric_constant": 23.3, "mean_born_charges_e": {"Hf": 4.91, "La": 4.3, "O": -2.51}}, "run_times": ["r²SCAN+rVV10 relaxation, perturbation theory with a field and Allen–Feldman sums in our DFT code (102 atoms): 880 s on 16 vCPUs (AMD EPYC)."]}